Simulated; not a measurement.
{"formula": "LaNiN3", "space_group": "C2/m", "property": "band gap", "method": {"name": "HSE06, without phonons or spin–orbit coupling, but for the values that name the coupling", "program": "dft", "known_error": "In our tests on eight compounds of Cr, Fe, Co or Ni without moments, HSE06's gap was always wider than the measured one, by 0.5 to 2.3 eV, about as much as it lay above plain r²SCAN's."}, "notes": ["Coordinates of k are in the reciprocal axes of the conventional cell."], "values": {"band_gap_eV": 1.1, "gap_type": "indirect", "valence_top_at": "zone-boundary point k = (0, 0, 0.5)", "conduction_bottom_at": "zone-boundary point k = (0.5, 0.5, 0)", "least_direct_gap_eV": 1.5, "least_direct_gap_at": "zone-boundary point k = (0, 0, 0.5)", "band_gap_with_spin_orbit_eV": 1.09}, "structure": {"cell": {"a": 10.706, "b": 3.96, "c": 7.822, "beta": 105.59}, "sites": [["La", "4i", 0.1584, 0, 0.3139], ["Ni", "4i", 0.4392, 0, 0.3266], ["N", "4i", 0.3515, 0, 0.952], ["N", "4i", 0.3702, 0, 0.5256], ["N", "4i", 0.3879, 0, 0.105]], "relaxed_in": "r²SCAN", "starting_structure": "a calculated one, made by putting other elements into a structure from the Materials Project or the Crystallography Open Database and relaxing it with the learned potential PET-OMat"}, "ground_state": {"method": "r²SCAN", "program": "dft", "energy_above_hull_meV_per_atom": 48, "band_gap_eV": 0.41, "magnetic_order": "none"}, "notes_on_the_results": {"notes": ["The gap with spin–orbit coupling is HSE06's, less the 0.01 eV that the coupling takes from the gap in r²SCAN on this structure."]}, "run_times": {"this_property": ["HSE06 single point with band energies (10 atoms, 108 k-points, bands at 9 k-points): 22 s on 16 vCPUs (AMD EPYC).", "r²SCAN+SOC single point with band energies (10 atoms, 108 k-points, with a search for the band edges over many further k-points): 19 s on 16 vCPUs (AMD EPYC).", "Together these used 11 vCPU-minutes.", "Of these, the runs added for a study of the band edges with spin–orbit coupling (methods run: r²SCAN+SOC) used 5.1 vCPU-minutes.", "A calculation may also rest on runs that weren't added for it."]}}